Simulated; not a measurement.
{"formula": "Mg5Al(OH)13·4H2O", "space_group": "P1", "property": "Bader charges", "method": {"name": "r²SCAN+rVV10, with Bader's analysis of the density", "program": "our DFT code", "known_error": "In our tests on over 100 crystals, our DFT code's and VASP's mean charges of an element differed by 0.01 e in the median, and by about 0.3 e at most, in perchlorates, where our DFT code's match a calculation with all the electrons."}, "notes": ["Sites are numbered by element in the order of the structure's list, and are given only where an element's atoms differ by 0.05 e or more.", "A Bader charge is not an oxidation state: in a salt it's usually smaller, and in an alloy it also counts how the atoms share the space.", "Our own script averages the atoms' charges, and gives any maximum of the density on a bond between two like atoms of a non-metal or metalloid to those atoms.", "The remaining notes are on the crystal's structure and ground state.", "The gap in r²SCAN+rVV10 is typically 20 to 30% too narrow, by our tests."], "structure": {"cell": {"a": 3.05, "b": 7.621, "c": 16.033, "alpha": 91.52, "beta": 90.14, "gamma": 100.63}, "sites": [["Mg", "1a", 0, 0, 0], ["Mg", "1a", 0.0122, 0.0109, 0.6684], ["Mg", "1a", 0.4958, 0.979, 0.5], ["Mg", "1a", 0.5078, 0.0105, 0.8367], ["Mg", "1a", 0.9915, 0.9742, 0.3324], ["Al", "1a", 0.4912, 0.9839, 0.1657], ["O", "1a", 0.0578, 0.1119, 0.218], ["O", "1a", 0.0633, 0.1258, 0.5516], ["O", "1a", 0.1021, 0.5173, 0.7815], ["O", "1a", 0.071, 0.1492, 0.8962], ["O", "1a", 0.4552, 0.4773, 0.2465], ["O", "1a", 0.4324, 0.8496, 0.2632], ["O", "1a", 0.4398, 0.8627, 0.6135], ["O", "1a", 0.4377, 0.8663, 0.9464], ["O", "1a", 0.5108, 0.459, 0.6267], ["O", "1a", 0.5314, 0.5014, 0.9396], ["O", "1a", 0.5532, 0.1235, 0.0718], ["O", "1a", 0.5561, 0.1136, 0.3855], ["O", "1a", 0.5936, 0.169, 0.7208], ["O", "1a", 0.7184, 0.4986, 0.0966], ["O", "1a", 0.9282, 0.8588, 0.1167], ["O", "1a", 0.9278, 0.8356, 0.4393], ["O", "1a", 0.9468, 0.8805, 0.7777], ["H", "1a", 0.148, 0.2529, 0.5488], ["H", "1a", 0.1485, 0.2409, 0.2248], ["H", "1a", 0.1999, 0.2731, 0.9067], ["H", "1a", 0.2872, 0.5174, 0.732], ["H", "1a", 0.3141, 0.5253, 0.8272], ["H", "1a", 0.4137, 0.7211, 0.2568], ["H", "1a", 0.4237, 0.7396, 0.6261], ["H", "1a", 0.439, 0.74, 0.9417], ["H", "1a", 0.5291, 0.3428, 0.6526], ["H", "1a", 0.5651, 0.4864, 0.1852], ["H", "1a", 0.5904, 0.5006, 0.0022], ["H", "1a", 0.5954, 0.2531, 0.0803], ["H", "1a", 0.6071, 0.2409, 0.3911], ["H", "1a", 0.7291, 0.4715, 0.276], ["H", "1a", 0.7479, 0.273, 0.7518], ["H", "1a", 0.8181, 0.5081, 0.614], ["H", "1a", 0.82, 0.4943, 0.9164], ["H", "1a", 0.853, 0.7268, 0.1093], ["H", "1a", 0.8668, 0.7084, 0.4431], ["H", "1a", 0.9489, 0.7542, 0.778], ["H", "1a", 1.0291, 0.4871, 0.0957]], "relaxed_in": "r²SCAN+rVV10", "starting_structure": "a calculated one from the Alexandria database"}, "values": {"mean_charges_e": {"Mg": 1.76, "Al": 2.59, "O": -1.41, "H": 0.6}, "charges_of_unlike_sites_e": {"O1": -1.51, "O2": -1.45, "O3": -1.23, "O4": -1.48, "O5": -1.26, "O6": -1.51, "O7": -1.44, "O8": -1.49, "O9": -1.24, "O10": -1.26, "O11": -1.51, "O12": -1.43, "O13": -1.45, "O14": -1.28, "O15": -1.54, "O16": -1.43, "O17": -1.48, "H1": 0.57, "H2": 0.62, "H3": 0.59, "H4": 0.61, "H5": 0.61, "H6": 0.62, "H7": 0.56, "H8": 0.6, "H9": 0.63, "H10": 0.64, "H11": 0.64, "H12": 0.62, "H13": 0.55, "H14": 0.58, "H15": 0.59, "H16": 0.6, "H17": 0.6, "H18": 0.63, "H19": 0.55, "H20": 0.59, "H21": 0.57}, "mean_basin_volumes_Å3": {"Mg": 4.6, "Al": 3.3, "O": 16.4, "H": 2.2}}, "ground_state": {"method": "r²SCAN+rVV10", "program": "our DFT code", "energy_above_hull_meV_per_atom": 24, "magnetic_order": "none"}, "notes_on_the_results": {"notes": ["The basins leave out 4% of the cell, where the density is under 0.001 electrons per bohr³."]}, "run_times": {"this_property": ["Our DFT code, r²SCAN+rVV10 single point with Bader charges (44 atoms, 120 k-points): 68 s on 16 vCPUs (Intel Xeon)."]}}